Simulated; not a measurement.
{"formula": "LaPd2Sn2", "space_group": "I4/mmm", "property": "optical response and colour of a metal", "method": {"name": "r²SCAN", "program": "dft", "known_error": "In our tests on 21 metals, its reflectance near 633 nm missed the measured one by 4 percentage points in the median, but by 19 to 28 in copper, TiN and AuAl₂, and in an earlier test by 38 in VN."}, "notes": ["The spectrum is that of independent particles, without local fields or spin–orbit coupling. The free electrons' damping isn't calculated, but taken as 0.1 eV. The transitions between bands are smeared by 0.1 eV, and their lifetimes, which would smooth peaks and dips, are left out.", "A reflectance is a flat surface's at normal incidence, and the colour is that of its mirror reflection in daylight. They and ε are means over polarisations. The film is free-standing and has that mean ε, and the sunlight is AM1.5G. The sphere is far smaller than the wavelength, and a value for a range is a mean over photon energy. The dip is the lowest clear local minimum from 390 to 750 nm, and its place is only rough.", "r²SCAN misplaces the f levels of La, so the transitions from or to them are unreliable.", "The lowest plasmon is taken as the first energy at which ε₁ rises through zero with an ε₂ under 2, or under 5 if that zero is sharp. The strongest peak of energy loss can lie far higher. Over 8 eV ε₁ often grazes zero, so the plasmon can be many eV wide, and another zero could have counted. Its energy hasn't been tested against measurement."], "caution": "The crystal's structure or ground state is in some doubt; see the notes after the results.", "structure": {"cell": {"a": 4.656, "c": 10.664}, "sites": [["La", "2a", 0, 0, 0], ["Pd", "4d", 0, 0.5, 0.25], ["Sn", "4e", 0, 0, 0.3677]], "relaxed_in": "r²SCAN", "starting_structure": "a guess, made by putting other elements into another crystal's structure, and relaxing or resizing it with learned potentials"}, "values": {"unscreened_plasma_energy_of_free_electrons_eV": 5.13, "least_unscreened_plasma_energy_over_polarisations_eV": 4.65, "polarisation_of_plasmon_and_onset": "along c", "lowest_plasmon_eV": 12.38, "interband_onset_eV": null, "reflectance_percent": {"450 nm": 32, "550 nm": 42, "633 nm": 49, "650 nm": 49}, "permittivity_at_633_nm": {"ε1": -1.4, "ε2": 11}, "dip_in_reflectance": {"wavelength_nm": 470, "reflectance_percent": 30}, "interband_ε2": {"0.5 eV": 32, "0.75 eV": 27, "1 eV": 17, "1.25 eV": 12, "1.5 eV": 13, "2 eV": 11, "3 eV": 9.0, "5 eV": 9.1}, "plasmonic_quality_−ε1/ε2_at_633_nm": 0.12, "colour_CIELAB": {"L*": 71, "a*": 6, "b*": 13, "C*": 14}, "sunlight_absorbed_by_an_opaque_piece_percent": 45, "daylight_through_a_10_nm_film_percent": 45, "width_of_hyperbolic_range_eV": 0.0, "absorption_of_a_small_sphere_in_water_um2_per_um3": {"400 to 700 nm": 23, "700 to 1350 nm": 8.4}, "mean_interband_ε2_from_800_to_2500_nm": 19}, "ground_state": {"method": "r²SCAN", "program": "dft", "energy_above_hull_meV_per_atom": 38, "magnetic_order": "none"}, "notes_on_the_results": {"notes": ["The free electrons' plasma energy is 5.13 eV (4.7 across c and 6.0 along c). The plasmon is given for light polarised along c, where the crystal conducts best. That polarisation's ε₁ first rises through zero at 2.36 eV, but with an ε₂ of 6.1 that is too damped to count as a plasmon. The lowest zero that is sharp, or has little loss, is the plasmon at 12.38 eV.", "Up to 8 eV, the mean ε₂ of the transitions between bands has a local peak of 10 at 3.9 eV. For light polarised along c, the ε₂ of the transitions between bands is already over 1 at 0.3 eV, the lowest energy that is looked at, so no onset is given. A clear window, in which it stays under 1 just above the plasmon, is looked for only where the plasmon lies under 5 eV.", "At 633 nm, depending on the polarisation, it reflects 47% across c and 53% along c, a contrast of 6 points.", "Between 0.5 and 5 eV, a small sphere of it in water absorbs with its most prominent peak at 2.32 eV, where its cross-section for each volume is 29 μm² per μm³ and ε is −0.43 + 6.0i. By 5 eV that cross-section has risen further, to 54. The sphere's plasmon needs ε₁ near −3.5 and a small ε₂.", "From 4.43 eV to 5.08 eV, ε₁ is negative for one polarisation and positive for another, and that is the widest of several such stretches. But to count as hyperbolic it has to be larger in size than ε₂ in both, and no such range is 0.05 eV wide. Within that stretch it comes nearest at 4.83 eV, where ε is −1.4 + 9.6i across c and 1.3 + 9.4i along c.", "The remaining notes are on the crystal's structure and ground state.", "The crystal lies 38 meV per atom above another structure of this formula, one built by analogy with a form of CePd₂Sn₂, in space group P4/nmm."]}, "run_times": {"this_property": ["r²SCAN single point with independent-particle optics (5 atoms, 512 k-points, 94 bands, k·p interpolation between the k-points): 1.7 min on 4 vCPUs (Intel Xeon)."]}}